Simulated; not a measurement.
{"formula": "SrLa2Au2", "space_group": "P4/mbm", "property": "optical response and colour of a metal", "method": {"name": "r²SCAN", "program": "dft", "known_error": "In our tests on 21 metals, its reflectance near 633 nm missed the measured one by 4 percentage points in the median, but by 19 to 28 in copper, TiN and AuAl₂, and in an earlier test by 38 in VN."}, "notes": ["The spectrum is that of independent particles, without local fields or spin–orbit coupling. The free electrons' damping isn't calculated, but taken as 0.1 eV. The transitions between bands are smeared by 0.1 eV, and their lifetimes, which would smooth peaks and dips, are left out.", "A reflectance is a flat surface's at normal incidence, and the colour is that of its mirror reflection in daylight. They and ε are means over polarisations. The film is free-standing and has that mean ε, and the sunlight is AM1.5G. The sphere is far smaller than the wavelength, and a value for a range is a mean over photon energy.", "r²SCAN puts the filled d bands of Au too high, so any transitions from them begin too low, in a true metal by some tenths of an eV. r²SCAN misplaces the f levels of La, so the transitions from or to them are unreliable.", "The lowest plasmon is taken as the first energy at which ε₁ rises through zero with an ε₂ under 2, or under 5 if that zero is sharp. The strongest peak of energy loss can lie far higher. Over 8 eV ε₁ often grazes zero, so the plasmon can be many eV wide, and another zero could have counted. Its energy hasn't been tested against measurement."], "structure": {"cell": {"a": 8.627, "c": 4.051}, "sites": [["Sr", "2a", 0, 0, 0], ["La", "4h", 0.1569, 0.6569, 0.5], ["Au", "4g", 0.3677, 0.8677, 0]], "relaxed_in": "r²SCAN", "starting_structure": "a calculated one from the Alexandria database"}, "values": {"unscreened_plasma_energy_of_free_electrons_eV": 2.67, "least_unscreened_plasma_energy_over_polarisations_eV": 2.61, "polarisation_of_plasmon_and_onset": "none, as they are those of the mean ε", "lowest_plasmon_eV": 11.17, "interband_onset_eV": null, "reflectance_percent": {"450 nm": 52, "550 nm": 59, "633 nm": 63, "650 nm": 62}, "permittivity_at_633_nm": {"ε1": -9.2, "ε2": 14}, "interband_ε2": {"0.5 eV": 84, "0.75 eV": 44, "1 eV": 35, "1.25 eV": 31, "1.5 eV": 21, "2 eV": 13, "3 eV": 4.4, "5 eV": 7.2}, "plasmonic_quality_−ε1/ε2_at_633_nm": 0.65, "colour_CIELAB": {"L*": 82, "a*": -1, "b*": 8, "C*": 8}, "sunlight_absorbed_by_an_opaque_piece_percent": 38, "daylight_through_a_10_nm_film_percent": 39, "width_of_hyperbolic_range_eV": 0.0, "absorption_of_a_small_sphere_in_water_um2_per_um3": {"400 to 700 nm": 35, "700 to 1350 nm": 5.7}, "mean_interband_ε2_from_800_to_2500_nm": 39}, "ground_state": {"method": "r²SCAN", "program": "dft", "energy_above_hull_meV_per_atom": 56, "magnetic_order": "none"}, "notes_on_the_results": {"notes": ["The free electrons' plasma energy is 2.67 eV (2.7 across c and 2.6 along c). The mean ε₁ first rises through zero at 3.31 eV, but with an ε₂ of 4.0 that is too damped to count as a plasmon. With such a loss a zero counts only if its width is under a fifth of its energy, and this one's width is 1.21 eV. The lowest zero that is sharp, or has little loss, is the plasmon at 11.17 eV.", "Up to 8 eV, the mean ε₂ of the transitions between bands has a local peak of 7.6 at 6.0 eV. It is already over 1 at 0.3 eV, the lowest energy that is looked at, so no onset is given. A clear window, in which it stays under 1 just above the plasmon, is looked for only where the plasmon lies under 5 eV.", "At 633 nm, by axis, ε is −6.3 + 13i across c and −15 + 16i along c. Depending on the polarisation, it reflects 59% across c and 72% along c, a contrast of 14 points by the unrounded values.", "Between 0.5 and 5 eV, a small sphere of it in water absorbs with its most prominent peak at 3.10 eV, where its cross-section for each volume is 64 μm² per μm³ and ε is −3.0 + 3.7i for the polarisation that absorbs most. The sphere's plasmon needs ε₁ near −3.5 and a small ε₂.", "From 5.20 eV to 5.99 eV, ε₁ is negative for one polarisation and positive for another, and that is the widest of several such stretches. But to count as hyperbolic it has to be larger in size than ε₂ in both, and no such range is 0.05 eV wide. Within that stretch it comes nearest at 5.84 eV, where ε is 1.5 + 7.3i across c and −1.3 + 6.6i along c."]}, "run_times": {"this_property": ["r²SCAN single point with independent-particle optics (10 atoms, 192 k-points, 96-point k-mesh for the optics, 212 bands, k·p interpolation between the k-points): 2.6 min on 4 vCPUs (AMD EPYC)."]}}